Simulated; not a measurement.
{"formula": "ZnSiAs2", "space_group": "I-42d", "property": "piezoelectric response", "method": {"name": "r²SCAN, from the Berry phases and stresses of strained cells, the Born charges and the vibrations at Γ, at 0 K", "program": "dft", "known_error": "In our tests of r²SCAN on three crystals like wurtzite, d₃₃ was 2 to 20% from the measured one, and a soft crystal's coefficients, or those whose electrons' and atoms' parts largely cancel, can be much further off."}, "notes": ["The coefficients are the independent ones of one domain, in Voigt's notation, with x along a and y in the plane of a and b. e is for a held strain, and d for a free crystal.", "The remaining notes are on the crystal's structure and ground state.", "The gap in r²SCAN is typically 20 to 30% too narrow, by our tests."], "caution": "Some of these results are doubtful; see the notes after them.", "structure": {"cell": {"a": 5.606, "c": 10.926}, "sites": [["Zn", "4a", 0, 0, 0], ["Si", "4b", 0, 0, 0.5], ["As", "8d", 0.2628, 0.25, 0.125]], "relaxed_in": "r²SCAN", "starting_structure": "a calculated one from the Materials Project"}, "values": {"largest_longitudinal_e_C_per_m2": 0.11, "largest_longitudinal_d_pC_per_N": 0.9, "largest_shear_d_pC_per_N": 2.6, "size_of_hydrostatic_d_pC_per_N": 0.0, "largest_longitudinal_g_mV_m_per_N": 7.6, "largest_thickness_coupling_k2_percent": 0.1, "largest_shear_thickness_coupling_k2_percent": 0.2, "largest_clamped_film_e31f_C_per_m2": 0.16, "largest_harvesting_figure_GPa": 0.2, "e_C_per_m2": {"e14": -0.06, "e36": -0.16}, "d_pC_per_N": {"d14": -0.9, "d36": -2.6}, "elastic_constants_GPa": {"C11": 123, "C12": 52.4, "C13": 56.3, "C33": 120, "C44": 63.6, "C66": 60.9}}, "ground_state": {"method": "r²SCAN", "program": "dft", "energy_above_hull_meV_per_atom": 0, "magnetic_order": "none"}, "notes_on_the_results": {"notes": ["The longitudinal e is largest in size along (x, y, z) = (0.58, 0.58, 0.58), at −0.11 C/m². Of that, −0.74 comes from the electrons with the atoms held, and +0.63 from the atoms' shifts.", "A plate's most nearly longitudinal thickness vibration has a coupling k² of up to 0.1%, with the plate's normal along (x, y, z) = (0.57, 0.57, 0.59). Along it, the static permittivity with the cell held is 12.6, and the stiffness against stretching is 161 GPa. A shear thickness vibration's k² is up to 0.2%, with the normal along (x, y, z) = (0.71, 0.00, 0.70).", "In a film that its substrate holds in the plane, the transverse coefficient e₃₁,f, which is the charge on its faces for a stretch in the plane, is up to 0.16 C/m² in size, with the film's normal along c. The harvesting figure e₃₁,f²/ε is up to 0.2 GPa, with the normal along c, where the film's relative permittivity is 12.7.", "In size, the largest longitudinal d is 0.9 pC/N, along (x, y, z) = (0.58, 0.58, 0.58). The largest voltage coefficient g of a plate with electrodes on its faces, which is d over the free crystal's permittivity, both along its normal, is 7.6 mV m/N, along (x, y, z) = (0.58, 0.58, 0.58). The largest shear coefficient of any cut is 2.6 pC/N in size, with the field along c, and the shear in the plane normal to the field. The crystal isn't polar, so an equal pressure on all sides gives no polarisation.", "The electrons' and the atoms' parts largely cancel, so e and the figures that follow from it are rough."]}, "run_times": {"this_property": ["r²SCAN DFPT Γ-point phonons, permittivity and Born charges with their ground state (8 atoms, 147 k-points, 1,560-point k-mesh for the field's response in a reduced basis): 15 min on 16 vCPUs (Intel Xeon).", "r²SCAN single point with Berry-phase polarisation, 5 runs (8 atoms, 6×6×6 k-mesh): 52 to 87 s each on 4 vCPUs (AMD EPYC), summing to 6.0 min.", "Together these used 4.3 vCPU-hours."]}}